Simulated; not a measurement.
{"formula": "LaNi2PtB", "space_group": "Imma", "property": "electric field gradients and quadrupole couplings", "method": {"name": "r²SCAN", "program": "our DFT code", "known_error": "These runs use's own PAW data, which differ from the ground state's."}, "notes": ["The gradients are for atoms at rest. Vzz is the tensor's principal value of largest size. A coupling is the size of eQVzz/h, for the isotope's tabulated quadrupole moment Q (Stone, IAEA, INDC(NDS)-0833, 2021).", "Spin–orbit coupling is left out, which can move the gradients at and beside Pt. In our tests it moved some heavy elements' by next to nothing, and Bi's in Bi₂Se₃ by over half.", "We haven't compared a gradient at Pt with measurement, so the known error doesn't cover it."], "caution": "Some of these results are doubtful; see the notes after them.", "structure": {"cell": {"a": 4.959, "b": 7.298, "c": 8.658}, "sites": [["La", "4e", 0, 0.25, 0.428], ["Ni", "8g", 0.25, 0.5779, 0.25], ["Pt", "4a", 0, 0, 0], ["B", "4e", 0, 0.25, 0.8566]], "relaxed_in": "r²SCAN", "starting_structure": "a calculated one, made by putting other elements into a structure from the Materials Project or the Crystallography Open Database and relaxing it with the learned potential PET-OMat"}, "values": {"sites": {"La": {"Vzz_1e21_V_per_m2": -5.8, "asymmetry": 0.06, "isotope": "139La", "quadrupole_coupling_size_MHz": 28.9, "highest_NQR_line_MHz": 6.19}, "Ni": {"Vzz_1e21_V_per_m2": -3.84, "asymmetry": 0.85, "isotope": "61Ni", "quadrupole_coupling_size_MHz": 15.0, "highest_NQR_line_MHz": 8.37}, "Pt": {"Vzz_1e21_V_per_m2": -49.0, "asymmetry": 0.07, "Vzz_axis": "at 30° to its shortest bond (to B)"}, "B": {"Vzz_1e21_V_per_m2": -0.58, "asymmetry": 0.88, "isotope": "11B", "quadrupole_coupling_size_MHz": 0.57, "highest_NQR_line_MHz": 0.32}}}, "ground_state": {"method": "r²SCAN", "program": "our DFT code", "energy_above_hull_meV_per_atom": 43, "magnetic_order": "none"}, "notes_on_the_results": {"notes": ["Among the atoms of Pt, Vzz lies along 2 different directions.", "By Löwdin's projections in our DFT code, Pt's d orbitals hold 8.89 electrons, and dxy + dx²−y² − (dxz + dyz)/2 − dz² is +0.17, with z along the axis of Vzz. These counts move charge from anions to cations, so they compare only between sites with like neighbours, and to about 0.03 electron. A positive imbalance makes Vzz more positive, but uneven p orbitals, which aren't counted, often outweigh it.", "The gradient at Pt is what is left of large parts that cancel.", "The gradient at Ni is less sure than the known error says. In our repeats of gradients over 0.3 × 10²¹ V/m² that passed our other checks, our DFT code's and VASP's sizes differed by over a quarter at 17 of 48 sites of Ni, against 4% of the sites of most other elements.", "At La, Ni and B, a coarser mesh of k-points may change the gradient by up to a quarter, or by 0.04 × 10²¹ V/m² where it is small.", "Where the asymmetry is near 1, Vzz's sign and axis say little."]}, "run_times": {"this_property": ["Our DFT code, r²SCAN single point with electric field gradients (10 atoms, 2,592 k-points): 2.0 min on 4 vCPUs (Intel Xeon).", "Our DFT code, r²SCAN single point with electric field gradients on a coarser k-mesh as a check (10 atoms, 1,215 k-points): 60 s on 4 vCPUs (Intel Xeon).", "Our DFT code, r²SCAN single point (10 atoms, 576 k-points): 41 s on 4 vCPUs (AMD EPYC).", "Together these used 15 vCPU-minutes."]}}